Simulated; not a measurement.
{"series": "Guests put into the same voids of amorphous Cu₅₀Ta₅₀, in which only the guest changes", "guest": "Zn", "host": "amorphous Cu₅₀Ta₅₀", "what": "One extra Zn atom, put in turn into each cell's roomiest void and the roomiest that lies 4.5 Å or more from that, and the lowest way that was found out of the place in which it comes to rest. That can be the site of a host atom, which it has pushed away. These are single hops, often uphill or with neighbours moving too, and not a path across the film.", "method": "Plane-wave PAW DFT in our DFT code, in neutral cells at the host's own lattice, with a Gaussian smearing of 0.1 eV and no vibrational terms. r²SCAN relaxed the atoms to about 0.025 eV/Å, and ran climbing-image elastic bands to 0.06, at the one k-point (¼, ¼, ¼) and without the program's default test that a top has only one unstable direction. Its energies are single points with a search for lower electronic states, on a shifted 2×2×2 mesh, with a smooth cutoff centred on 510 eV, and are extrapolated to no smearing. PBEsol and RPBE have the same structures, scaled to the host's volume in that functional, with no relaxation or search of their own, so a very low barrier can come out negative. They start from r²SCAN's state, or for a foreign guest from V to Ni afresh, with a moment on it.", "search": "The learned potential PET-MAD-S 1.6 let the guest fall, up to six times, to any lower state that it found within 2 Å or behind a barrier under 0.3 eV. It then pulled it in up to 16 directions until it rested in a well 2 Å or more away, and relaxed up to six of those paths. r²SCAN ran up to four of the lowest. From r²SCAN's start, another learned potential then made bands to up to 32 points around the guest, and r²SCAN ran up to three of the lowest. Where r²SCAN met a lower start, both searches proposed again from there, for up to six rounds in all. r²SCAN's lowest band from the last start that moves the guest 1.8 Å or more is given, with any that ends in a well preferred.", "definitions": "The solution energy is the cell's with the guest, less the host's and that of an atom of the guest's element. Where the host relaxed to a lower state once the guest was taken out, that state is the reference (host_settled_by_eV). The barrier is the path's top over its start, and the top over the element is the sum of those two. Any settling of the glass along the path counts in its top and end. An element's reference is its crystal, relaxed in each functional: hexagonal close-packed Zn. A rate is (kT/h) exp(−barrier/kT), with that prefactor assumed, for a guest that is already at the start. It ignores the hop back, and so is no rate of diffusion. Neighbours lie within 0.45 Å of the sum of the two covalent radii. Charges and volumes are Bader's, and are null where the program warned of unstable basins at or beside the guest, and for Be, whose charges proved erratic. Moments are Hirshfeld's, and in a host that is otherwise no magnet a small one on the cell alone may be an artefact. atoms_near lists those within 3.6 Å of the guest, by their x, y and z from it in Å. band is at the one k-point, and gives each image's distance of the guest from its start in Å, and its energy in eV. Of the other bands, an unfinished one was usually stopped as too high, so its top is no saddle, and one to no well ends under 0.05 eV below its top. band's_warnings are the program's own codes. estimated_change_at_a_relaxed_volume_eV comes from the pressures and the bulk modulus, and isn't included in any value.", "lab_check": "This missed its check. In 16 scored cases in glasses of metals alone, the main method's mean barrier was on average 48% from the measured activation energy of diffusion (Hahn et al., 1987; Dörner and Mehrer, 1991; Sharma et al., 1994; Faupel et al., 2003; Rigoni et al., 2024), and too low in all, where our mark was 20%. So these single hops' barriers and rates shouldn't be taken for those of long-range diffusion. Changes between guests in one glass were off by a mean of 0.18 eV, or 65% of their measured size, and 8 of the 8 over 0.3 eV had the right sign. Ag's mean barrier in CuZr was 32% over a doubtful measurement that we had set aside beforehand. No solution energy was checked.", "known_errors": "Sites differ, so in nitrides and carbides a case's mean solution energy has a standard error of about 0.24 eV (34% of its typical size), and its mean barrier one of 0.23 eV (18%). In other hosts those are 0.16 eV (26%) and 0.18 eV (16%). A missed path leaves a barrier too high, and a missed site leaves a solution energy too high and usually its barrier too low. A settling of the glass that no run exposed counts as binding, and leaves a solution energy too low. The later rounds of the search lowered the first round's top by over 0.1 eV in 161 of 791 voids. In 5% of hops the motion across the top is chiefly the host's, so the barrier of the guest's own step may differ. In 15 cases, a search twice as hard from another seed moved 90 solution energies by a mean of 0.24 eV (31% of their mean size): 22 down and 14 up by over 0.1 eV, and at worst by 2.0. It moved 88 barriers by a mean of 0.29 eV (22% of their mean size): 22 down and 24 up by over 0.1 eV, and at worst by 2.5. It moved those 15 cases' mean barriers by a mean of 0.16 eV (12% of their mean size). Going from the one k-point to the mesh moved 1309 barriers of voids and vacancies by a mean of 0.05 eV (5% of their mean size), and a 3×3×3 mesh then moved 16 voids' barriers by a mean of 0.02 eV (1% of their mean size). VASP's r²SCAN, on the same structures, differed from 23 barriers by a mean of 0.005 eV (0.5% of their mean size). The test of a top's order left 13 voids' barriers unchanged, 12 of them in metallic glasses. Three more, in trial cells of nitrides, gave no comparison, as the repeat found a lower start. No larger cell was tried.", "the_host": {"cells": "3 periodic cells with no surface, chosen from four or five for a low energy and no strong Bragg peak, though so small a cell can be partly ordered or demixed. Learned potentials quenched them from the melt (NEP89, under 1 GPa, at about 2 K/ps; PET-MAD-S 1.6 at about 50 K/ps). The learned PET-MAD-S 1.6 annealed each briefly and kept whichever of 550 or more local disturbances, swaps of unlike atoms among them, lowered it, and r²SCAN relaxed it to about zero stress. Such a glass can still settle further, and a deposited film can be more porous, less pure or crystalline.", "atoms_in_a_cell": {"Cu": 50, "Ta": 50}, "in_r²SCAN_without_spin": {"density_g_cm3": 13.54, "one_cell's_rough_bulk_modulus_GPa": 190, "states_at_the_Fermi_level_per_eV_and_atom": 0.66}}, "over_the_voids": {"solution_energy_eV": {"count": 6, "mean": {"PBEsol": 0.31, "RPBE": 0.38}, "r²SCAN's_range": [0.6], "r²SCAN's_standard_error": 0.08, "methods'_agreement_beyond_0.05_eV": {"on_each_member's_sign": {"agree": 6, "disagree": 0}, "on_each_pair's_order": {"agree": 13, "disagree": 0, "too_close_to_tell": 2}}}, "barrier_eV": {"count": 6, "mean": {"r²SCAN": 0.87, "PBEsol": 0.86, "RPBE": 0.77}, "r²SCAN's_range": [1.13], "r²SCAN's_standard_error": 0.09, "methods'_agreement_beyond_0.05_eV": {"on_each_member's_sign": {"agree": 6, "disagree": 0}, "on_each_pair's_order": {"agree": 13, "disagree": 0, "too_close_to_tell": 2}}}, "top_over_the_element_eV": {"count": 6, "mean": {"r²SCAN": 1.17, "PBEsol": 1.17, "RPBE": 1.15}, "r²SCAN's_range": [1.43], "r²SCAN's_standard_error": 0.12, "methods'_agreement_beyond_0.05_eV": {"on_each_member's_sign": {"agree": 6, "disagree": 0}, "on_each_pair's_order": {"agree": 10, "disagree": 1, "too_close_to_tell": 4}}}}, "voids": [{"cell": 1, "solution_energy_eV": {"r²SCAN": 0.6, "PBEsol": 0.65, "RPBE": 0.68}, "barrier_eV": {"r²SCAN": 0.83, "PBEsol": 0.81, "RPBE": 0.67}, "top_over_the_element_eV": {"r²SCAN": 1.43, "PBEsol": 1.46, "RPBE": 1.35}, "end_over_start_eV": {"r²SCAN": 0.74, "PBEsol": 0.68, "RPBE": 0.57}, "log10_of_the_hop's_rate_per_s": {"100 °C": {"r²SCAN": 1.6, "PBEsol": 2.0, "RPBE": 3.9, "spread": 2.3}, "400 °C": {"r²SCAN": 6.9, "PBEsol": 7.1, "RPBE": 8.1, "spread": 1.2}}, "in_r²SCAN": {"start's_distance_from_the_void_Å": 0.8, "at_the_start": {"neighbours": {"Cu": {"count": 6, "shortest_Å": 2.25, "mean_Å": 2.46}, "Ta": {"count": 5, "shortest_Å": 2.6, "mean_Å": 2.93}}, "charge_e": -0.17, "volume_Å³": 12.5, "moment_μB": 0.0, "atoms_near": "Cu -0.20 0.45 2.19; Cu 2.11 0.76 0.15; Cu -1.62 -0.05 -1.64; Cu -1.58 1.81 0.32; Cu -1.05 -1.89 1.34; Ta -0.14 -2.31 -1.19; Ta 1.08 0.36 -2.48; Cu -0.27 2.64 -1.35; Cu 2.46 -1.35 -1.08; Ta -2.91 -0.21 0.82; Ta 2.01 -1.56 1.64; Ta 0.66 2.94 1.30; Cu 2.26 1.11 2.49"}, "host_atoms_displaced_over_1_Å_at_the_start": {}, "rise_in_the_cell's_pressure_on_insertion_GPa": 1.88, "estimated_change_at_a_relaxed_volume_eV": {"solution_energy": -0.09, "barrier": -0.04}, "at_the_top": {"neighbours": {"Cu": {"count": 6, "shortest_Å": 2.27, "mean_Å": 2.34}, "Ta": {"count": 2, "shortest_Å": 2.52, "mean_Å": 2.66}}, "charge_e": -0.1, "volume_Å³": 12.1, "moment_μB": 0.0}, "moving_most_across_the_top": "the guest", "at_the_end": {"neighbours": {"Cu": {"count": 7, "shortest_Å": 2.29, "mean_Å": 2.48}, "Ta": {"count": 4, "shortest_Å": 2.66, "mean_Å": 2.91}}, "charge_e": -0.11, "volume_Å³": 12.4, "moment_μB": 0.0}, "jump_Å": 2.7, "neighbours_left_behind": 5, "other_atoms_that_moved_over_1_Å": ["Cu 1.9"], "band": [[0.0, 0.0], [0.5, 0.13], [0.8, 0.31], [1.2, 0.5], [1.6, 0.69], [2.0, 0.81], [2.3, 0.76], [2.5, 0.69], [2.7, 0.66]], "other_bands'_tops_eV": ["0.81", "0.81", "1.19", "1.43 (unfinished)", "1.43 (unfinished)"], "moved_with_spin": false, "rise_in_the_cell's_pressure_from_start_to_top_GPa": 0.35}}, {"cell": 1, "solution_energy_eV": {"r²SCAN": 0.39, "PBEsol": 0.37, "RPBE": 0.42}, "barrier_eV": {"r²SCAN": 0.98, "PBEsol": 0.95, "RPBE": 0.82}, "top_over_the_element_eV": {"r²SCAN": 1.38, "RPBE": 1.23}, "end_over_start_eV": {"r²SCAN": 0.81, "PBEsol": 0.79, "RPBE": 0.7}, "log10_of_the_hop's_rate_per_s": {"100 °C": {"r²SCAN": -0.4, "PBEsol": 0.0, "RPBE": 1.9, "spread": 2.3}, "400 °C": {"r²SCAN": 5.8, "PBEsol": 6.0, "RPBE": 7.0, "spread": 1.2}}, "in_r²SCAN": {"start's_distance_from_the_void_Å": 0.7, "at_the_start": {"neighbours": {"Cu": {"count": 5, "shortest_Å": 2.37, "mean_Å": 2.53}, "Ta": {"count": 6, "shortest_Å": 2.5, "mean_Å": 2.79}}, "charge_e": -0.39, "volume_Å³": 13.3, "moment_μB": 0.0, "atoms_near": "Cu -1.74 1.12 -1.15; Cu 0.34 2.31 -0.52; Cu 0.75 -1.01 2.09; Ta 1.75 -1.74 -0.38; Ta -1.09 1.38 1.94; Cu 0.57 0.84 -2.48; Cu 2.40 0.97 -0.94; Ta -0.76 -1.47 -2.19; Ta -2.64 -0.80 0.53; Ta 1.84 1.40 1.90; Ta -0.61 -2.99 0.36"}, "host_atoms_displaced_over_1_Å_at_the_start": {"Ta": 1}, "rise_in_the_cell's_pressure_on_insertion_GPa": 1.71, "estimated_change_at_a_relaxed_volume_eV": {"solution_energy": -0.07, "barrier": -0.04}, "at_the_top": {"neighbours": {"Cu": {"count": 2, "shortest_Å": 2.3, "mean_Å": 2.64}, "Ta": {"count": 7, "shortest_Å": 2.43, "mean_Å": 2.76}}, "charge_e": -0.65, "volume_Å³": 14.8, "moment_μB": 0.0, "atoms_near": "Cu 1.66 0.41 1.53; Ta -2.34 0.64 -0.11; Ta 0.33 -2.36 -0.84; Ta 2.21 0.42 -1.16; Ta -1.02 0.03 2.51; Ta -0.30 2.58 1.15; Ta 0.03 -0.19 -2.91; Cu -0.90 2.23 -1.77; Cu 0.06 -2.47 2.05; Ta -2.20 -1.59 -1.92; Ta -2.45 -2.26 0.77; Ta 2.62 -1.94 1.31; Cu 1.17 3.20 -1.06"}, "moving_most_across_the_top": "the guest", "at_the_end": {"neighbours": {"Cu": {"count": 2, "shortest_Å": 2.39, "mean_Å": 2.47}, "Ta": {"count": 9, "shortest_Å": 2.52, "mean_Å": 2.88}}, "charge_e": -0.59, "volume_Å³": 14.5, "moment_μB": 0.0}, "jump_Å": 2.45, "neighbours_left_behind": 5, "other_atoms_that_moved_over_1_Å": ["Ta 1.4"], "band": [[0.0, 0.0], [0.3, 0.12], [0.6, 0.24], [1.0, 0.5], [1.3, 0.84], [1.7, 0.99], [2.2, 0.86], [2.5, 0.76]], "other_bands'_tops_eV": ["0.99", "1.23", "1.22 (unfinished)", "1.49 (unfinished)", "1.62 (unfinished)"], "moved_with_spin": false, "rise_in_the_cell's_pressure_from_start_to_top_GPa": 0.39}}, {"cell": 2, "solution_energy_eV": {"r²SCAN": 0.07, "PBEsol": 0.07, "RPBE": 0.17}, "barrier_eV": {"r²SCAN": 1.13, "PBEsol": 1.14, "RPBE": 1.12}, "top_over_the_element_eV": {"r²SCAN": 1.21, "PBEsol": 1.21, "RPBE": 1.29}, "end_over_start_eV": {"PBEsol": 0.08, "RPBE": 0.08}, "log10_of_the_hop's_rate_per_s": {"100 °C": {"r²SCAN": -2.4, "PBEsol": -2.5, "RPBE": -2.2, "spread": 0.3}, "400 °C": {"r²SCAN": 4.7, "PBEsol": 4.6, "RPBE": 4.8, "spread": 0.2}}, "in_r²SCAN": {"start's_distance_from_the_void_Å": 0.6, "at_the_start": {"neighbours": {"Cu": {"count": 9, "shortest_Å": 2.3, "mean_Å": 2.48}, "Ta": {"count": 1, "shortest_Å": 3.35, "mean_Å": 3.35}}, "charge_e": 0.21, "volume_Å³": 12.0, "moment_μB": 0.0, "atoms_near": "Cu 0.40 2.07 -0.93; Cu 0.25 -0.96 2.11; Cu -0.55 -1.67 -1.56; Cu -2.17 0.39 -1.09; Cu -2.04 -0.29 1.34; Cu 2.52 0.06 -0.26; Cu 1.36 -2.15 0.08; Cu 1.57 1.33 1.55; Cu -0.64 1.61 2.18; Cu -0.64 0.38 -2.94; Cu 1.84 0.84 -2.50; Ta -1.09 -3.01 0.98; Ta -2.21 2.66 0.31"}, "host_atoms_displaced_over_1_Å_at_the_start": {"Cu": 2}, "rise_in_the_cell's_pressure_on_insertion_GPa": 1.59, "estimated_change_at_a_relaxed_volume_eV": {"solution_energy": -0.06, "barrier": -0.02}, "at_the_top": {"neighbours": {"Cu": {"count": 8, "shortest_Å": 2.22, "mean_Å": 2.53}, "Ta": {"count": 2, "shortest_Å": 2.8, "mean_Å": 2.86}}, "charge_e": 0.08, "volume_Å³": 12.6, "moment_μB": 0.0, "atoms_near": "Cu 1.29 -0.60 -1.70; Cu -1.79 1.19 -0.84; Cu -1.51 0.45 1.74; Cu 0.96 -0.20 2.15; Cu 1.97 -1.65 0.36; Cu 0.89 2.48 -0.52; Ta -0.44 -2.38 1.41; Cu -0.07 1.12 -2.62; Cu 2.82 0.66 0.00; Ta -2.73 -1.03 -0.23; Cu -0.03 2.31 2.42; Ta -1.66 -1.14 -2.84; Cu 2.19 2.01 1.86; Ta -0.75 -3.28 -1.10"}, "moving_most_across_the_top": "Cu, 2.2 Å from the guest", "at_the_end": {"neighbours": {"Cu": {"count": 6, "shortest_Å": 2.34, "mean_Å": 2.51}, "Ta": {"count": 4, "shortest_Å": 2.68, "mean_Å": 2.85}}, "charge_e": -0.11, "volume_Å³": 13.4, "moment_μB": 0.0}, "jump_Å": 2.24, "neighbours_left_behind": 6, "other_atoms_that_moved_over_1_Å": ["Cu 2.5"], "band": [[0.0, 0.0], [0.3, 0.24], [0.7, 0.93], [1.0, 1.1], [1.4, 0.96], [1.7, 0.59], [2.0, 0.51], [2.1, 0.57], [2.3, 0.45], [2.3, 0.16], [2.2, 0.06]], "other_bands'_tops_eV": ["1.17", "1.29 (unfinished)", "1.29 (unfinished)", "1.39 (unfinished)", "1.51 (unfinished)"], "moved_with_spin": false, "rise_in_the_cell's_pressure_from_start_to_top_GPa": 0.23}}, {"cell": 2, "solution_energy_eV": {"r²SCAN": 0.35, "PBEsol": 0.39, "RPBE": 0.53}, "barrier_eV": {"r²SCAN": 0.71, "PBEsol": 0.75, "RPBE": 0.68}, "top_over_the_element_eV": {"r²SCAN": 1.06, "PBEsol": 1.13, "RPBE": 1.21}, "end_over_start_eV": {"r²SCAN": -0.13, "PBEsol": -0.1, "RPBE": -0.1}, "log10_of_the_hop's_rate_per_s": {"100 °C": {"r²SCAN": 3.2, "PBEsol": 2.8, "RPBE": 3.7, "spread": 0.9}, "400 °C": {"r²SCAN": 7.8, "PBEsol": 7.6, "RPBE": 8.0, "spread": 0.4}}, "in_r²SCAN": {"start's_distance_from_the_void_Å": 2.8, "at_the_start": {"neighbours": {"Cu": {"count": 5, "shortest_Å": 2.26, "mean_Å": 2.44}, "Ta": {"count": 6, "shortest_Å": 2.52, "mean_Å": 2.89}}, "charge_e": -0.29, "volume_Å³": 13.1, "moment_μB": 0.0, "atoms_near": "Cu -0.65 2.10 0.52; Cu 2.15 -0.85 -0.32; Cu 1.03 0.86 1.96; Cu -1.66 -0.31 -1.75; Ta -0.95 -2.29 0.45; Ta 1.10 0.37 -2.42; Cu 0.34 -2.08 -1.89; Ta -2.65 0.49 0.96; Ta 2.16 1.93 -0.27; Ta -0.83 -0.76 2.97; Ta 1.43 -2.20 1.85"}, "host_atoms_displaced_over_1_Å_at_the_start": {}, "rise_in_the_cell's_pressure_on_insertion_GPa": 1.66, "estimated_change_at_a_relaxed_volume_eV": {"solution_energy": -0.07, "barrier": -0.02}, "at_the_top": {"neighbours": {"Cu": {"count": 4, "shortest_Å": 2.21, "mean_Å": 2.56}, "Ta": {"count": 6, "shortest_Å": 2.49, "mean_Å": 2.85}}, "charge_e": -0.29, "volume_Å³": 14.0, "moment_μB": 0.0}, "moving_most_across_the_top": "the guest", "at_the_end": {"neighbours": {"Cu": {"count": 3, "shortest_Å": 2.27, "mean_Å": 2.38}, "Ta": {"count": 6, "shortest_Å": 2.62, "mean_Å": 2.73}}, "charge_e": -0.47, "volume_Å³": 13.8, "moment_μB": 0.0}, "jump_Å": 2.13, "neighbours_left_behind": 7, "other_atoms_that_moved_over_1_Å": ["Cu 2.4"], "band": [[0.0, 0.0], [0.2, 0.14], [0.3, 0.46], [0.4, 0.5], [1.2, 0.71], [2.0, 0.48], [2.2, 0.26], [2.3, 0.1], [2.1, -0.14]], "other_bands'_tops_eV": ["0.71", "1.42", "1.13 (unfinished)", "1.21 (unfinished)", "1.44 (unfinished)"], "moved_with_spin": false, "rise_in_the_cell's_pressure_from_start_to_top_GPa": 0.18}}, {"cell": 3, "took_the_site_of_a_host_atom": "Cu", "barrier_eV": {"PBEsol": 0.54, "RPBE": 0.43}, "end_over_start_eV": {"PBEsol": 0.21, "RPBE": 0.18}, "log10_of_the_hop's_rate_per_s": {"100 °C": {"r²SCAN": 5.5, "PBEsol": 5.6, "RPBE": 7.1, "spread": 1.6}, "400 °C": {"r²SCAN": 9.0, "PBEsol": 9.1, "RPBE": 9.9, "spread": 0.9}}, "in_r²SCAN": {"start's_distance_from_the_void_Å": 3.8, "at_the_start": {"neighbours": {"Cu": {"count": 5, "shortest_Å": 2.33, "mean_Å": 2.44}, "Ta": {"count": 5, "shortest_Å": 2.64, "mean_Å": 2.81}}, "charge_e": -0.29, "volume_Å³": 13.3, "moment_μB": 0.0, "atoms_near": "Cu -0.04 -1.61 -1.67; Cu -1.28 0.01 2.06; Cu 1.40 -1.12 1.66; Cu -1.41 -1.99 0.37; Cu 1.22 1.59 -1.60; Ta -0.83 2.48 0.36; Ta 2.05 1.64 0.89; Ta -1.59 0.84 -2.17; Ta 2.59 -0.79 -0.77; Ta -3.02 0.18 0.12; Ta 1.21 -3.24 -0.19; Cu 1.00 -0.19 -3.32"}, "host_atoms_displaced_over_1_Å_at_the_start": {"Cu": 2}, "rise_in_the_cell's_pressure_on_insertion_GPa": 1.7, "estimated_change_at_a_relaxed_volume_eV": {"solution_energy": -0.07, "barrier": -0.02}, "at_the_top": {"neighbours": {"Cu": {"count": 5, "shortest_Å": 2.33, "mean_Å": 2.47}, "Ta": {"count": 4, "shortest_Å": 2.61, "mean_Å": 2.93}}, "charge_e": -0.13, "volume_Å³": 13.8, "moment_μB": 0.0}, "moving_most_across_the_top": "Cu, 2.4 Å from the guest", "at_the_end": {"neighbours": {"Cu": {"count": 5, "shortest_Å": 2.35, "mean_Å": 2.6}, "Ta": {"count": 6, "shortest_Å": 2.68, "mean_Å": 2.89}}, "charge_e": -0.17, "volume_Å³": 14.1, "moment_μB": 0.0}, "jump_Å": 2.36, "neighbours_left_behind": 4, "other_atoms_that_moved_over_1_Å": ["Ta 2.3", "Cu 2.1", "Cu 1.9", "Cu 1.6"], "band": [[0.0, 0.0], [0.4, 0.21], [1.0, 0.55], [1.6, 0.34], [1.8, 0.39], [2.2, 0.43], [2.7, 0.5], [2.9, 0.37], [2.8, 0.22], [2.5, 0.24], [2.4, 0.18]], "other_bands'_tops_eV": ["0.91", "0.87 (unfinished)", "0.92 (unfinished)", "0.93 (unfinished)", "1.13 (unfinished)"], "moved_with_spin": false, "rise_in_the_cell's_pressure_from_start_to_top_GPa": 0.25}}, {"cell": 3, "took_the_site_of_a_host_atom": "Cu", "barrier_eV": {"PBEsol": 0.96, "RPBE": 0.93}, "end_over_start_eV": {"PBEsol": -0.24, "RPBE": -0.18}, "log10_of_the_hop's_rate_per_s": {"100 °C": {"r²SCAN": -1.1, "PBEsol": -0.1, "RPBE": 0.4, "spread": 1.5}, "400 °C": {"r²SCAN": 5.4, "PBEsol": 5.9, "RPBE": 6.2, "spread": 0.8}}, "in_r²SCAN": {"start's_distance_from_the_void_Å": 1.8, "at_the_start": {"neighbours": {"Cu": {"count": 4, "shortest_Å": 2.53, "mean_Å": 2.69}, "Ta": {"count": 7, "shortest_Å": 2.61, "mean_Å": 2.89}}, "charge_e": -0.3, "volume_Å³": 14.5, "moment_μB": 0.0, "atoms_near": "Cu 0.95 -0.27 -2.33; Cu 2.33 -1.06 -0.30; Ta 0.63 -0.88 2.38; Cu -0.46 -2.07 -1.68; Ta -2.03 0.18 -1.78; Ta 0.14 2.31 -1.56; Ta 0.01 2.00 2.05; Ta -2.08 2.01 0.38; Cu 2.47 0.76 1.38; Ta -1.54 -2.35 1.01; Cu 0.92 -2.89 0.21; Cu 2.52 1.48 -0.84; Ta -2.17 -0.10 2.56; Cu -3.54 -0.41 0.23"}, "host_atoms_displaced_over_1_Å_at_the_start": {"Cu": 3, "Ta": 1}, "rise_in_the_cell's_pressure_on_insertion_GPa": 1.86, "estimated_change_at_a_relaxed_volume_eV": {"solution_energy": -0.08, "barrier": -0.02}, "at_the_top": {"neighbours": {"Cu": {"count": 4, "shortest_Å": 2.34, "mean_Å": 2.37}, "Ta": {"count": 5, "shortest_Å": 2.69, "mean_Å": 2.99}}, "charge_e": -0.11, "volume_Å³": 14.2, "moment_μB": 0.0}, "moving_most_across_the_top": "the guest", "at_the_end": {"neighbours": {"Cu": {"count": 5, "shortest_Å": 2.33, "mean_Å": 2.45}, "Ta": {"count": 5, "shortest_Å": 2.64, "mean_Å": 2.81}}, "charge_e": -0.29, "volume_Å³": 13.3, "moment_μB": 0.0}, "jump_Å": 2.11, "neighbours_left_behind": 6, "other_atoms_that_moved_over_1_Å": ["Cu 3.3", "Ta 2.0", "Cu 2.0", "Cu 1.7", "Cu 1.4"], "band": [[0.0, 0.0], [0.1, 0.03], [0.1, 0.01], [0.1, 0.11], [0.2, 0.19], [0.4, 0.59], [1.2, 0.99], [1.8, 0.66], [2.1, 0.49], [2.3, 0.15], [2.1, -0.22]], "other_bands'_tops_eV": ["1.13", "1.54", "2.09 (unfinished)"], "moved_with_spin": false, "rise_in_the_cell's_pressure_from_start_to_top_GPa": 0.23}}], "run_times": ["a search for paths on the learned potential PET-MAD-S 1.6 (101 atoms): 4,093 s on 16 vCPUs (AMD EPYC).", "r²SCAN relaxations and elastic bands in our DFT code, for a guest in a void, 12 runs (101 atoms): 58 to 105 s each on one H100.", "searches for saddles and their ends with a learned potential, and not DFT, 6 runs (101 atoms): 65 to 166 s each on one shared H100.", "searches for lower electronic states, and single points in r²SCAN, PBEsol and RPBE, in our DFT code, 7 runs (100 to 101 atoms): 58 to 170 s each on one H100.", "r²SCAN relaxation of an element's crystal in our DFT code (2 atoms): 9 s on 8 vCPUs (AMD EPYC).", "PBEsol relaxation of an element's crystal in our DFT code (2 atoms): 6 s on 8 vCPUs (AMD EPYC).", "RPBE relaxation of an element's crystal in our DFT code (2 atoms): 7 s on 8 vCPUs (AMD EPYC).", "searches for lower electronic states, and single points in r²SCAN, PBEsol and RPBE, in our DFT code, 2 runs (100 atoms): 49 to 52 s each on one H200."]}